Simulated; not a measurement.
{"material": "P6₃/mmc Co(0001) on Pnma IrSi(101)", "family": "joints between two conductors", "design": {"substrate": "IrSi", "film": "Co", "fit": 1}, "method": "One abrupt interface between two stoichiometric slabs in vacuum, at 0 K, with the film strained to the substrate. Each crystal was relaxed beforehand in r²SCAN+rVV10 in VASP. The learned potential PET-MAD ranked its faces and endings, and with D3 chose the arrangement, and but for a ferromagnet set the film's thinning and inner displacements and each slab's far face, which DFT holds as they are. r²SCAN+rVV10 in our DFT code (PAW, 480 eV, dipole correction) relaxed up to 6 Å on each side of the interface, and the same atoms of each slab alone, for up to three pairs of endings. The values are those of the pair with the highest work of separation less what its two cuts cost in the potential.", "check_against_measurements": {"summary": "The works were compared with published values for 30 pairs. The 6 pairs of solid elements, whose values rest on estimated surface energies, were 0.27 J/m² off (root mean square), but the 24 of a metal on a carbide, nitride or boride, mostly measured as liquid drops and then raised by 28% (the median by which the solid metals' calculated surface energies exceed their liquids' measured surface tensions), were 1.3 J/m² too high on average, and their differences hardly beat predicting none (1.15 against 1.26 J/m²). The work functions of 41 faces, nearly all of elements, were 0.31 eV off, and 0.11 eV too low on average. Works between other compounds, and the distance, are unchecked. About a fifth of the library was added after this comparison: most of its magnets, ordered alloys and semimetals, every crystal of over 24 atoms, and those with Pr, Nd or a noble gas.", "properties": {"work of separation": {"bar": "missed, with an error in a change of 1.18 J/m², against a bar of 0.45 and 1.44 for predicting no change", "least_change_taken_as_resolved": "1.45 J/m²"}, "contact potential": {"bar": "missed, with an error in a change of 0.41 eV, against a bar of 0.30 and 0.82 for predicting no change", "least_change_taken_as_resolved": "0.45 eV"}}}, "warnings": ["Nothing tests whether the two crystals would react, or whether this interface could be grown. Other faces, endings or oxygen contents can give very different values."], "substrate": {"formula": "IrSi", "space_group": "Pnma", "lattice_lengths_A": [5.529, 3.248, 6.244], "face": "(101)", "cells_in_the_ending": 1, "outer_planes_before_relaxing": "Si, Ir₂Si at 0.7 Å, Ir₂Si at 2.5 Å", "bare_work_function_eV": 5.21}, "film": {"formula": "Co", "space_group": "P6_3/mmc", "lattice_lengths_A": [2.466, 2.466, 4.003], "face": "(0001)", "cells_in_the_ending": 1, "outer_planes_before_relaxing": "Co, Co at 2.0 Å", "bare_work_function_eV": 4.97}, "fit": "10 cells of Co(0001) on 2 of IrSi(101), with [5-4-10] along [010], in 54.2 Å² and 108 atoms; the film is strained by +4.9% and −2.0% in the plane and −1.6% along its normal", "values": {"work_of_separation_J_per_m2": 4.16, "shortest_distance_across_A": 2.18, "contact_potential_eV": -0.24}, "standard_errors": {}, "definitions": {"work_of_separation_J_per_m2": "The energy to part the interface into two relaxed slabs, with the film still strained.", "shortest_distance_across_A": "The shortest distance between an atom of the substrate and one of the film.", "contact_potential_eV": "The film's work function less the substrate's, on the bare faces that join."}, "search": ["the learned potential PET-MAD, with D3's dispersion, relaxed 32 placings, and has a work of separation of 4.67 J/m² for this one", "IrSi ends, before relaxing and in one cell of its face, in Si, Ir₂Si at 0.7 Å, Ir₂Si at 2.5 Å", "Co ends, before relaxing and in one cell of its face, in Co, Co at 2.0 Å", "the potential has no spin, and was given Ni in place of Co", "in the search, ferromagnetic Co kept its bulk's structure throughout"], "other_endings": [], "bonding": "shortest distance across 2.18 Å (Co–Si, the film's atom first); contacts within 1.17 times their covalent radii and 0.7 Å of both atoms' shortest: Co–Si 20.3 per nm² at 2.18–2.55 Å, Co–Ir 22.2 per nm² at 2.57–2.84 Å", "structure": {"cell_A": [[-6.495, 0.0, 0.0], [-3.248, -8.34, 0.0], [0.0, 0.0, 35.84]], "symbols": "Si Si Ir Ir Ir Ir Si Si Si Si Ir Ir Ir Ir Si Si Si Si Ir Ir Ir Ir Si Si Si Si Ir Ir Ir Ir Si Si Si Si Ir Ir Ir Ir Si Si Si Si Ir Ir Ir Ir Si Si Co Co Co Co Co Co Co Co Co Co Co Co Co Co Co Co Co Co Co Co Co Co Co Co Co Co Co Co Co Co Co Co Co Co Co Co Co Co Co Co Co Co Co Co Co Co Co Co Co Co Co Co Co Co Co Co Co Co Co Co", "substrate_atoms": 48, "positions_from_the_learned_potential_A": [[-5.69, -4.27, 6.59], [-5.69, -7.95, 7.02], [-4.06, -6.08, 7.19], [-5.69, -1.98, 7.33], [-4.06, -0.05, 8.88], [-5.69, -4.31, 8.96], [-4.06, -2.49, 9.03], [-4.06, -6.09, 9.61], [-5.69, -7.99, 10.61], [-5.68, -3.23, 11.13], [-4.06, -1.48, 11.31], [-5.68, -5.68, 11.36], [-4.08, -3.67, 13.02], [-5.67, -7.91, 13.05], [-4.06, -6.14, 13.21], [-4.07, -1.34, 13.78], [-5.7, -3.26, 14.74], [-5.67, -6.9, 15.33], [-4.06, -5.06, 15.37], [-5.71, -0.95, 15.48], [-4.13, -7.22, 17.19], [-5.83, -3.14, 17.17], [-4.03, -1.6, 17.38], [-3.99, -4.72, 17.66], [-2.44, -4.27, 6.59], [-8.94, -7.95, 7.02], [-7.31, -6.08, 7.19], [-2.44, -1.98, 7.33], [-0.82, -0.05, 8.88], [-2.44, -4.31, 8.96], [-7.31, -2.49, 9.03], [-7.31, -6.09, 9.61], [-8.93, -7.99, 10.61], [-2.43, -3.23, 11.13], [-0.81, -1.48, 11.31], [-2.44, -5.68, 11.36], [-7.29, -3.71, 13.01], [-8.94, -7.89, 13.05], [-7.3, -6.18, 13.22], [-0.8, -1.37, 13.75], [-2.42, -3.27, 14.69], [-8.94, -6.89, 15.39], [-7.28, -5.15, 15.38], [-2.39, -0.97, 15.48], [-7.29, -7.5, 17.12], [-2.24, -3.27, 17.07], [-0.9, -1.24, 17.54], [-7.28, -5.17, 17.72], [-3.1, -6.0, 29.25], [-2.23, -4.89, 27.28], [-3.1, -6.0, 25.31], [-2.23, -4.89, 23.34], [-3.1, -6.0, 21.37], [-2.23, -4.89, 19.4], [-5.05, -4.34, 29.25], [-4.18, -3.22, 27.28], [-5.05, -4.34, 25.31], [-4.18, -3.22, 23.34], [-5.05, -4.34, 21.37], [-4.18, -3.22, 19.4], [-7.32, -5.17, 29.25], [-6.45, -4.06, 27.28], [-7.32, -5.17, 25.31], [-6.45, -4.06, 23.34], [-7.32, -5.17, 21.37], [-6.45, -4.06, 19.4], [-4.72, -1.83, 29.25], [-3.85, -0.72, 27.28], [-4.72, -1.83, 25.31], [-3.85, -0.72, 23.34], [-4.72, -1.83, 21.37], [-3.85, -0.72, 19.4], [-6.99, -2.67, 29.25], [-6.13, -1.56, 27.28], [-6.99, -2.67, 25.31], [-6.13, -1.56, 23.34], [-6.99, -2.67, 21.37], [-6.13, -1.56, 19.4], [-2.77, -3.5, 29.25], [-1.91, -2.39, 27.28], [-2.77, -3.5, 25.31], [-1.91, -2.39, 23.34], [-2.77, -3.5, 21.37], [-1.91, -2.39, 19.4], [-0.17, -0.17, 29.25], [-9.05, -7.39, 27.28], [-0.17, -0.17, 25.31], [-9.05, -7.39, 23.34], [-0.17, -0.17, 21.37], [-9.05, -7.39, 19.4], [-2.45, -1.0, 29.25], [-4.83, -8.23, 27.28], [-2.45, -1.0, 25.31], [-4.83, -8.23, 23.34], [-2.45, -1.0, 21.37], [-4.83, -8.23, 19.4], [-5.37, -6.84, 29.25], [-4.5, -5.73, 27.28], [-5.37, -6.84, 25.31], [-4.5, -5.73, 23.34], [-5.37, -6.84, 21.37], [-4.5, -5.73, 19.4], [-7.64, -7.67, 29.25], [-6.78, -6.56, 27.28], [-7.64, -7.67, 25.31], [-6.78, -6.56, 23.34], [-7.64, -7.67, 21.37], [-6.78, -6.56, 19.4]], "relaxed_positions_A": [[-5.69, -4.27, 6.59], [-5.69, -7.95, 7.02], [-4.06, -6.08, 7.19], [-5.69, -1.98, 7.33], [-4.06, -0.05, 8.88], [-5.69, -4.31, 8.96], [-4.06, -2.49, 9.03], [-4.06, -6.09, 9.61], [-5.69, -7.99, 10.61], [-5.68, -3.23, 11.13], [-4.06, -1.48, 11.31], [-5.68, -5.68, 11.36], [-4.09, -3.68, 13.02], [-5.67, -7.94, 13.04], [-4.06, -6.14, 13.22], [-4.09, -1.35, 13.8], [-5.72, -3.25, 14.74], [-5.69, -6.93, 15.25], [-4.14, -5.07, 15.39], [-5.81, -0.94, 15.52], [-4.21, -7.27, 17.15], [-5.88, -3.19, 17.18], [-4.08, -1.59, 17.3], [-4.06, -4.86, 17.69], [-2.44, -4.27, 6.59], [-8.94, -7.95, 7.02], [-7.31, -6.08, 7.19], [-2.44, -1.98, 7.33], [-0.82, -0.05, 8.88], [-2.44, -4.31, 8.96], [-7.31, -2.49, 9.03], [-7.31, -6.09, 9.61], [-8.93, -7.99, 10.61], [-2.43, -3.23, 11.13], [-0.81, -1.48, 11.31], [-2.44, -5.68, 11.36], [-7.3, -3.73, 13.0], [-8.96, -7.92, 13.05], [-7.32, -6.18, 13.22], [-0.82, -1.4, 13.71], [-2.43, -3.31, 14.71], [-8.96, -6.87, 15.38], [-7.27, -5.16, 15.39], [-2.36, -1.0, 15.49], [-7.22, -7.5, 17.11], [-2.31, -3.33, 17.13], [-0.92, -1.3, 17.48], [-7.28, -5.18, 17.73], [-3.08, -6.05, 29.31], [-2.21, -4.94, 27.34], [-3.08, -6.05, 25.37], [-2.21, -4.84, 23.42], [-3.07, -6.12, 21.4], [-2.27, -4.85, 19.46], [-5.03, -4.38, 29.31], [-4.16, -3.27, 27.34], [-5.03, -4.38, 25.37], [-4.15, -3.17, 23.43], [-5.0, -4.43, 21.41], [-4.14, -3.17, 19.31], [-7.3, -5.21, 29.31], [-6.43, -4.1, 27.34], [-7.3, -5.21, 25.37], [-6.42, -4.03, 23.41], [-7.32, -5.25, 21.42], [-6.38, -4.08, 19.57], [-4.7, -1.88, 29.31], [-3.84, -0.77, 27.34], [-4.7, -1.88, 25.37], [-3.82, -0.68, 23.42], [-4.69, -1.93, 21.36], [-3.82, -0.64, 19.43], [-6.97, -2.71, 29.31], [-6.11, -1.6, 27.34], [-6.97, -2.71, 25.37], [-6.08, -1.51, 23.42], [-6.98, -2.73, 21.43], [-6.04, -1.61, 19.41], [-2.75, -3.55, 29.31], [-1.89, -2.43, 27.34], [-2.75, -3.55, 25.37], [-1.87, -2.36, 23.42], [-2.76, -3.57, 21.4], [-1.86, -2.38, 19.51], [-0.15, -0.21, 29.31], [-9.03, -7.44, 27.34], [-0.15, -0.21, 25.37], [-9.02, -7.35, 23.42], [-0.16, -0.26, 21.35], [-9.02, -7.39, 19.28], [-2.43, -1.04, 29.31], [-4.81, -8.27, 27.34], [-2.43, -1.04, 25.37], [-4.78, -8.21, 23.43], [-2.46, -1.07, 21.41], [-4.78, -8.28, 19.45], [-5.35, -6.88, 29.31], [-4.48, -5.77, 27.34], [-5.35, -6.88, 25.37], [-4.47, -5.69, 23.42], [-5.38, -6.97, 21.45], [-4.5, -5.9, 19.56], [-7.62, -7.72, 29.31], [-6.76, -6.6, 27.34], [-7.62, -7.72, 25.37], [-6.75, -6.53, 23.43], [-7.68, -7.77, 21.39], [-6.76, -6.59, 19.53]], "largest_force_eV_per_A": 0.075}, "run_times": ["structure search with the learned potential PET-MAD and D3 (108 atoms): 129 s on 16 vCPUs (AMD EPYC).", "r²SCAN+rVV10 relaxation of a slab in our DFT code, 3 runs (48 to 108 atoms): 63 to 1,084 s each on 16 vCPUs (AMD EPYC, Intel Xeon).", "r²SCAN+rVV10 single point of a slab in our DFT code (108 atoms): 384 s on 60 vCPUs (Intel Xeon).", "r²SCAN+rVV10 single point of a slab in our DFT code, 2 runs (48 to 60 atoms): 60 to 219 s each on 16 vCPUs (Intel Xeon)."]}